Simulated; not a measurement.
{"formula": "SrHfO3", "space_group": "Cmcm", "property": "Seebeck coefficient against doping and temperature", "of": {"carriers": "holes"}, "method": {"name": "Boltzmann equation at a constant relaxation time, on HSE06's bands with spin–orbit coupling, as our own script fitted them to its levels and r²SCAN's", "program": "The DFT code and BoltzTraP2 26.3.1", "known_error": "In our only tests with gaps over 1 eV in r²SCAN, on three oxides and TiCoSb, whose gaps reach 2.2 eV, it fell short of all 14 measured coefficients, typically by a third. Our checks add no k-points between the lines that a note describes, so a value can occasionally be off by several times what they show, above all where many bands cross near an edge, as in a supercell."}, "notes": ["Each mass is that of one parabolic band with as many holes and the same conductivity or Seebeck coefficient.", "The values without an axis are for grains of all orientations side by side.", "While one sign of carrier conducts, the coefficient depends on how the relaxation time changes with energy, and not on its length. The second set of values has scattering in proportion to the density of states, which in doped crystals missed measurements by more, nearly always falling short, and sometimes had the wrong sign.", "Doping only moves the Fermi level in the static crystal's bands, which is crude at 10²¹ per cm³. Phonon drag and polarons are left out, and whether the crystal can be so doped or so heated isn't calculated.", "The remaining notes are on the crystal's structure and ground state.", "The gap in r²SCAN is typically 20 to 30% too narrow, by our tests."], "caution": "Some of these results are doubtful; see the notes after them.", "values": {"net_doping_per_cm3": [1e+18, 1e+19, 1e+20, 1e+21], "seebeck_coefficient_microvolt_per_K": {"300 K": [685, 487, 294, 136], "600 K": [808, 610, 413, 228], "900 K": [868, 669, 471, 278]}, "seebeck_coefficient_with_scattering_by_density_of_states_microvolt_per_K": {"300 K": [611, 413, 220, 60], "600 K": [720, 522, 325, 145], "900 K": [791, 593, 396, 208]}, "seebeck_coefficient_by_axis_microvolt_per_K": {"a": {"300 K": [737, 539, 351, 218], "600 K": [886, 687, 490, 296], "900 K": [921, 722, 524, 325]}, "b": {"300 K": [685, 487, 294, 132], "600 K": [796, 598, 401, 214], "900 K": [851, 653, 455, 261]}, "c": {"300 K": [675, 477, 282, 120], "600 K": [791, 593, 396, 213], "900 K": [856, 658, 460, 268]}}, "conductivity_over_relaxation_time_1e18_per_ohm_m_s": {"300 K": [0.013, 0.13, 1.2, 11], "600 K": [0.0096, 0.096, 0.95, 8.9], "900 K": [0.008, 0.08, 0.8, 7.7]}, "conductivity_over_relaxation_time_by_axis_1e18_per_ohm_m_s": {"a": {"300 K": [0.0031, 0.031, 0.31, 3.5], "600 K": [0.0044, 0.044, 0.44, 4.7], "900 K": [0.005, 0.05, 0.5, 5.1]}, "b": {"300 K": [0.018, 0.18, 1.8, 15], "600 K": [0.013, 0.13, 1.3, 12], "900 K": [0.01, 0.1, 1.0, 9.8]}, "c": {"300 K": [0.017, 0.17, 1.6, 13], "600 K": [0.011, 0.11, 1.1, 9.9], "900 K": [0.0087, 0.087, 0.86, 8.2]}}, "fermi_level_below_the_valence_band_top_eV": {"300 K": [-0.14, -0.08, -0.02, 0.07], "600 K": [-0.35, -0.23, -0.11, 0.02], "900 K": [-0.59, -0.41, -0.23, -0.04]}, "conductivity_mass_in_electron_masses": {"300 K": [2.2, 2.2, 2.3, 2.7], "600 K": [2.9, 2.9, 3.0, 3.2], "900 K": [3.5, 3.5, 3.5, 3.7]}, "seebeck_mass_in_electron_masses": {"300 K": [4.4, 4.4, 4.5, 5.3], "600 K": [5.7, 5.7, 5.8, 6.1], "900 K": [6.0, 6.0, 6.0, 6.1]}, "highest_power_factor_over_relaxation_time_1e10_W_per_m_K2_s": {"300 K": 20, "600 K": 46, "900 K": 59}, "doping_at_that_power_factor_per_cm3": {"300 K": 1e+21, "600 K": 1e+21, "900 K": 1e+21}, "seebeck_coefficient_at_that_power_factor_microvolt_per_K": {"300 K": 136, "600 K": 228, "900 K": 278}, "gap_of_these_bands_eV": 5.57}, "structure": {"cell": {"a": 8.13, "b": 8.225, "c": 8.183}, "sites": [["Sr", "4c", 0, 0.0065, 0.25], ["Sr", "4c", 0, 0.51, 0.25], ["Hf", "8d", 0.25, 0.25, 0], ["O", "8e", 0.2143, 0, 0], ["O", "8f", 0, 0.2832, 0.0434], ["O", "8g", 0.2053, 0.746, 0.25]], "relaxed_in": "r²SCAN", "starting_structure": "a calculated one from the Materials Project"}, "ground_state": {"method": "r²SCAN", "program": "dft", "energy_above_hull_meV_per_atom": 0, "magnetic_order": "none"}, "notes_on_the_results": {"notes": ["The bands are r²SCAN's, corrected by a fit to HSE06's own levels at 37 k-points. Near the edges the fit misses a point that is left out of it by about 7 meV, on average.", "The bands have a gap of 5.57 eV, against a gap of 4.54 eV in r²SCAN with spin–orbit coupling.", "Within 0.3 eV of their top, the valence bands have maxima at a point near k = (0.31, 0, 0) (2 valleys), at Γ (one valley, shared by 2 bands, 0.05 eV lower), at a point near k = (0.85, 0.01, 0.1) (one valley, 0.12 eV lower), at Γ (one valley, 0.12 eV lower) and further off at other points. Here k is in the reciprocal axes of the conventional cell. Valleys with a barrier of under 15 meV between them count as one. Where two bands cross, the interpolation can make the crossing look like a valley.", "The sums count the calculated bands' states within 1.2 eV of the band edges, with BoltzTraP2's limit on the Fermi function's argument (fd._FD_XMAX) set to 60. For the second set, our script finds the mean squared velocity at each energy in bins of 0.005 meV, on up to eight randomly shifted k-meshes.", "BoltzTraP2 interpolated the bands from 593 k-points that symmetry leaves distinct, and misses further points near the edges by about 1 meV. The crystal's lattice planes lie up to 8.2 Å apart, so each k-point near a band edge was put on a line of 12 across the zone, at right angles to those planes. As a check, the sums were repeated with lines of half as many, and with a Fourier series that is smoother from one line to the next, each time with other random shifts. That changes the given tables of Seebeck coefficients and conductivities by 4% or less, with a coefficient's size taken as at least 86 μV/K and at most 500.", "The highest power factor is sought among the dopings of 10¹⁷ to 10²¹ per cm³ that give the coefficient the carriers' own sign, and leave the Fermi level within 0.5 eV of the gap. At 300, 600 and 900 K it is still rising at one of those limits."]}, "run_times": {"this_property": ["r²SCAN+SOC single point with band energies, 13 runs (20 atoms, 32 k-points): from 16 s (bands at 4 k-points) to 2.3 min (bands at 68 k-points) on 16 vCPUs, summing to 12 min.", "Gaussian-process model of a hybrid's correction to the bands, 3 runs: 1 to 2 s each on 4 vCPUs (AMD EPYC), summing to 4 s.", "HSE06+SOC single point with band energies, 4 runs (20 atoms, 16 k-points, light settings): from 79 s (bands at 6 k-points) to 1.8 min (bands at 9 k-points) on 32 vCPUs (AMD EPYC), summing to 6.2 min.", "BoltzTraP2, band interpolation and Boltzmann transport, 3 runs (20 atoms, 19 bands): from 26 s to 45 s (both of those: 593 irreducible k-points) on 4 vCPUs (AMD EPYC), summing to 1.9 min.", "BoltzTraP2, band interpolation and search for valleys (20 atoms, 19 bands, 193 irreducible k-points): 3 s on 4 vCPUs (AMD EPYC).", "Together these used 6.8 vCPU-hours."]}}